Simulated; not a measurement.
{"formula": "V4Ni2P3", "space_group": "Amm2", "property": "electric field gradients and quadrupole couplings", "method": {"name": "r²SCAN", "program": "our DFT code", "known_error": "In our tests on 74 crystals, none a known magnet or with a U, 83 quadrupole couplings lay typically 10% from the measured ones, but small ones can be far off, and in four salts with nearly degenerate d orbitals Fe's Mössbauer splittings were mostly 1.6 to 3 times too large."}, "notes": ["The gradients are for atoms at rest. Vzz is the tensor's principal value of largest size. A coupling is the size of eQVzz/h, for the isotope's tabulated quadrupole moment Q (Stone, IAEA, INDC(NDS)-0833, 2021). A site's number counts its element's sites in the structure's order.", "The gradient at Ni is less sure than the known error says. In our repeats of gradients over 0.3 × 10²¹ V/m² that passed our other checks, our DFT code's and VASP's sizes differed by over a quarter at 17 of 48 sites of Ni and 12 of 44 of Ir, against 4% of all others.", "The gradients are those of the magnetic state, whose order, uneven filling of the orbitals or slight distortion can give a site a gradient or an asymmetry that the structure's symmetry forbids. Where it makes a site's atoms differ, the largest is given. An NQR line leaves out the hyperfine field of that order, which would split it.", "The remaining notes are on the crystal's structure and ground state.", "r²SCAN can give a metal moments that are too large, or that the real one lacks, and can choose the wrong order."], "caution": "Some of these results are doubtful; see the notes after them.", "structure": {"cell": {"a": 3.389, "b": 10.503, "c": 6.044}, "sites": [["V", "2a", 0, 0, 0], ["V", "2b", 0.5, 0, 0.3338], ["V", "4d", 0, 0.1984, 0.377], ["Ni", "4e", 0.5, 0.1305, 0.7073], ["P", "2a", 0, 0, 0.6036], ["P", "4e", 0.5, 0.1693, 0.0724]], "relaxed_in": "r²SCAN", "starting_structure": "a calculated one, made by putting other elements into a structure from the Materials Project or the Crystallography Open Database and relaxing it with the learned potential PET-OMat"}, "values": {"sites": {"V1": {"Vzz_1e21_V_per_m2": -4.55, "asymmetry": 0.5, "Vzz_axis": "along c (towards a neighbouring P)", "isotope": "51V", "quadrupole_coupling_size_MHz": 5.72, "highest_NQR_line_MHz": 1.19}, "V2": {"Vzz_1e21_V_per_m2": 1.05, "asymmetry": 0.57, "Vzz_axis": "along a", "isotope": "51V", "quadrupole_coupling_size_MHz": 1.32, "highest_NQR_line_MHz": 0.273}, "V3": {"Vzz_1e21_V_per_m2": -1.96, "asymmetry": 0.71, "Vzz_axis": "at 21° to its shortest bond (to P)", "isotope": "51V", "quadrupole_coupling_size_MHz": 2.47, "highest_NQR_line_MHz": 0.501}, "Ni": {"Vzz_1e21_V_per_m2": 0.93, "asymmetry": 0.46, "isotope": "61Ni", "quadrupole_coupling_size_MHz": 3.65, "highest_NQR_line_MHz": 1.89}, "P1": {"Vzz_1e21_V_per_m2": 2.22, "asymmetry": 0.67}, "P2": {"Vzz_1e21_V_per_m2": 1.61, "asymmetry": 0.34}}}, "ground_state": {"method": "r²SCAN", "program": "our DFT code", "energy_above_hull_meV_per_atom": 12, "magnetic_order": "antiferromagnetic"}, "notes_on_the_results": {"notes": ["By Löwdin's projections, V1's d orbitals hold 4.10 electrons, and dxy + dx²−y² − (dxz + dyz)/2 − dz² is −0.19, with z along the axis of Vzz; V2's d orbitals hold 4.15 electrons, and dxy + dx²−y² − (dxz + dyz)/2 − dz² is +0.01, with z along the axis of Vzz; V3's d orbitals hold 4.09 electrons, and dxy + dx²−y² − (dxz + dyz)/2 − dz² is −0.08, with z along the axis of Vzz. These counts move charge from anions to cations, so they compare only between sites with like neighbours, and to about 0.03 electron. A positive imbalance makes Vzz more positive, but uneven p orbitals, which aren't counted, often outweigh it.", "At Ni, P1 and P2, a coarser mesh of k-points may change the gradient by up to a quarter, or by 0.04 × 10²¹ V/m² where it is small."]}, "run_times": {"this_property": ["Our DFT code, r²SCAN single point with electric field gradients, 2 runs (18 atoms, spin-polarised): 55 s (432 k-points) and 2.2 min (864 k-points) on 16 vCPUs (AMD EPYC).", "Our DFT code, r²SCAN single point (18 atoms, 432 k-points, spin-polarised): 60 s on 16 vCPUs (AMD EPYC).", "Together these used 66 vCPU-minutes."]}}